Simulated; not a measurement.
{"formula": "Ba8MgAu2", "space_group": "C2/m", "property": "electric field gradients and quadrupole couplings", "method": {"name": "r²SCAN", "program": "dft", "known_error": "These runs use's own PAW data, which differ from the ground state's."}, "notes": ["The gradients are for atoms at rest. Vzz is the tensor's principal value of largest size. A coupling is the size of eQVzz/h, for the isotope's tabulated quadrupole moment Q (Stone, IAEA, INDC(NDS)-0833, 2021). A site's number counts its element's sites in the structure's order.", "Spin–orbit coupling is left out, which can move the gradients at and beside Au. In our tests it moved some heavy elements' by next to nothing, and Bi's in Bi₂Se₃ by over half."], "caution": "Some of these results are doubtful; see the notes after them.", "values": {"sites": {"Ba1": {"Vzz_1e21_V_per_m2": -6.2, "asymmetry": 0.01, "isotope": "137Ba", "quadrupole_coupling_size_MHz": 35.4, "highest_NQR_line_MHz": 17.7}, "Ba2": {"Vzz_1e21_V_per_m2": 9.68, "asymmetry": 0.33, "isotope": "137Ba", "quadrupole_coupling_size_MHz": 55.2, "highest_NQR_line_MHz": 28.1}, "Ba3": {"Vzz_1e21_V_per_m2": 3.91, "asymmetry": 0.52, "isotope": "137Ba", "quadrupole_coupling_size_MHz": 22.3, "highest_NQR_line_MHz": 11.7}, "Mg": {"Vzz_1e21_V_per_m2": -0.92, "asymmetry": 0.5, "isotope": "25Mg", "quadrupole_coupling_size_MHz": 4.41, "highest_NQR_line_MHz": 1.27}, "Au": {"Vzz_1e21_V_per_m2": -18.8, "asymmetry": 0.07, "Vzz_axis": "towards a neighbouring Ba", "isotope": "197Au", "quadrupole_coupling_size_MHz": 249, "highest_NQR_line_MHz": 125}}}, "structure": {"cell": {"a": 10.885, "b": 14.997, "c": 6.486, "beta": 103.17}, "sites": [["Ba", "4g", 0, 0.2558, 0], ["Ba", "4i", 0.3693, 0, 0.2175], ["Ba", "8j", 0.1883, 0.1364, 0.6005], ["Mg", "2a", 0, 0, 0], ["Au", "4h", 0, 0.3179, 0.5]], "relaxed_in": "r²SCAN", "starting_structure": "a calculated one from the Alexandria database"}, "ground_state": {"method": "r²SCAN", "program": "dft", "energy_above_hull_meV_per_atom": null, "magnetic_order": "none"}, "notes_on_the_results": {"notes": ["By Löwdin's projections in the DFT code, Au's d orbitals hold 9.68 electrons, and dxy + dx²−y² − (dxz + dyz)/2 − dz² is 0.00, with z along the axis of Vzz. These counts move charge from anions to cations, so they compare only between sites with like neighbours, and to about 0.03 electron. A positive imbalance makes Vzz more positive, but uneven p orbitals, which aren't counted, often outweigh it.", "The gradient at Au is less sure than the known error says. Those of linear gold(I) were 11 to 38% too small, and those of square-planar gold(III) up to 1.9 mm/s off, most of all where the measured one is near zero.", "At Ba1, Ba2, Ba3 and Mg, a coarser mesh of k-points may change the gradient by up to a quarter, or by 0.04 × 10²¹ V/m² where it is small.", "The remaining notes are on the crystal's structure and ground state.", "We don't give the energy above the hull, which is in doubt."]}, "run_times": {"this_property": ["r²SCAN single point with electric field gradients (11 atoms, 360 k-points): 2.0 min on 4 vCPUs (Intel Xeon).", "r²SCAN single point with electric field gradients on a coarser k-mesh as a check (11 atoms, 200 k-points): 3.2 min on 4 vCPUs (Intel Xeon).", "r²SCAN single point (11 atoms, 200 k-points): 21 s on 16 vCPUs (AMD EPYC).", "Together these used 26 vCPU-minutes."]}}